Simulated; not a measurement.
{"series": "The size of Al on a site of Si in metals", "what_changes": "the host", "about": "These values are gathered from the members' own records, and the series may have further members that aren't given here. A pair of members is compared in the methods that have both. The methods disagree on it if two put it in opposite orders, each by more than any stated margin, and it's otherwise too close to tell if one is within that margin. Signs are counted likewise. A percentage is null where the mean size is within the margin. Agreement between methods doesn't show that they're right.", "quantities": [{"quantity": "the relaxation volume, in Å³", "methods_and_checks": ["Plane-wave PAW DFT, from supercells' stresses, with each method on its own lattice. On about 4×4×4 k-points the main method (PBEsol, or RPBE in Fe, Co and Ni) missed 63 measured volumes of solutes and vacancies in elemental metals by just over 25% of their mean size on average, with every clear sign right, which narrowly fails a mark that was set beforehand. It was worst in iron and for both vacancies that were checked, whose contractions came out about twice the measured ones. No compound was checked. The series' departures from straight lines depend on the k-mesh, and are unsure."], "members": [{"member": "B20 CoSi", "PBEsol": 2.2, "r²SCAN": 2.3, "RPBE": 2.5}, {"member": "C11b MoSi2", "PBEsol": 1.9, "r²SCAN": 1.9, "RPBE": 2.1}, {"member": "C54 TiSi2", "PBEsol": 3.5, "r²SCAN": 3.6, "RPBE": 3.7}, {"member": "fluorite-type CoSi2", "PBEsol": 3.0, "r²SCAN": 3.1, "RPBE": 3.4}, {"member": "fluorite-type NiSi2", "PBEsol": 0.4, "r²SCAN": 0.3, "RPBE": 0.4}, {"member": "orthorhombic NiSi", "PBEsol": 1.6, "r²SCAN": 1.6, "RPBE": 2.0}], "agreement": {"margin": 0.7, "all methods": {"on_each_member's_sign": {"agree": 5, "disagree": 0, "too_close_to_tell": 1}, "on_each_pair's_order": {"agree": 11, "disagree": 0, "too_close_to_tell": 4}}, "r²SCAN against PBEsol": {"on_each_member's_sign": {"agree": 5, "disagree": 0, "too_close_to_tell": 1}, "on_each_pair's_order": {"agree": 11, "disagree": 0, "too_close_to_tell": 4}, "mean_difference": 0.0333, "mean_absolute_difference_as_percent_of_the_mean_size": 3.2, "mean_absolute_difference_in_changes_between_members_as_percent_of_their_mean_size": 7.0}, "RPBE against PBEsol": {"on_each_member's_sign": {"agree": 5, "disagree": 0, "too_close_to_tell": 1}, "on_each_pair's_order": {"agree": 11, "disagree": 0, "too_close_to_tell": 4}, "mean_difference": 0.25, "mean_absolute_difference_as_percent_of_the_mean_size": 11.9, "mean_absolute_difference_in_changes_between_members_as_percent_of_their_mean_size": 13.5}}}]}